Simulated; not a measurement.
{"formula": "NaNO2", "space_group": "Imm2", "property": "the elastic constants, and the bulk, shear and Young's moduli", "method": {"name": "small strains, starting from the crystal as relaxed in revPBE", "program": "our DFT code", "run_in": "revPBE", "as_run": ["Our DFT code strained the relaxed crystal, in revPBE."], "by_quantity": ["bulk modulus: revPBE, Hill's mean"], "in_general": "The cell is strained slightly along each independent direction, its atoms are relaxed, and the elastic constants are read from the stresses, in the ground state's own method and magnetic order. The moduli are Hill's means for a dense polycrystal at 0 K. They say how a perfect crystal gives at first, and nothing of when it yields or breaks. Our DFT code, VASP or ABINIT gives the forces and stresses, and our own scripts fit the constants to them. Outside our DFT code they also relax the atoms, and they correct VASP's stress for its cutoff."}, "notes": ["Our DFT code strained the relaxed crystal, in revPBE."], "structure": {"cell": {"a": 3.821, "b": 5.578, "c": 5.737}, "sites": [["Na", "2a", 0, 0, 0], ["N", "2a", 0, 0, 0.4636], ["O", "4d", 0, 0.1918, 0.5835]], "relaxed_in": "revPBE", "starting_structure": "a measured one from the Crystallography Open Database"}, "values": {"bulk_modulus_in_GPa": 19, "shear_modulus_in_GPa": 10, "Young's_modulus_in_GPa": 25}, "notes_on_the_results": {"notes": ["Elastic constants in GPa (atoms relaxed under strains of about 1%, x along a and y in the plane of a and b): C₁₁ = 22.5, C₁₂ = 9.1, C₁₃ = 11.0, C₂₂ = 46.1, C₂₃ = 12.4, C₃₃ = 44.4, C₄₄ = 10.6, C₅₅ = 6.3, C₆₆ = 8.2.", "A polycrystal, by Hill's mean: bulk modulus 18.6 GPa, shear modulus 9.8 GPa, Young's modulus 25.0 GPa, Poisson's ratio 0.28."]}, "run_times": {"this_calculation": ["Our DFT code, revPBE relaxation in a fixed cell for the elastic constants, 6 runs (4 atoms, 288 k-points): from 7 s (5 steps) to 14 s (6 steps) on 4 vCPUs (AMD EPYC), summing to 54 s."]}}